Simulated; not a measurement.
{"formula": "Ba3SrPt8", "space_group": "R3m", "property": "optical response and colour of a metal", "method": {"name": "r²SCAN", "program": "dft", "known_error": "In our tests on 21 metals, its reflectance near 633 nm missed the measured one by 4 percentage points in the median, but by 19 to 28 in copper, TiN and AuAl₂, and in an earlier test by 38 in VN."}, "notes": ["The spectrum is that of independent particles, without local fields or spin–orbit coupling. The free electrons' damping isn't calculated, but taken as 0.1 eV. The transitions between bands are smeared by 0.1 eV, and their lifetimes, which would smooth peaks and dips, are left out.", "A reflectance is a flat surface's at normal incidence, and the colour is that of its mirror reflection in daylight. They and ε are means over polarisations. The film is free-standing and has that mean ε, and the sunlight is AM1.5G. The sphere is far smaller than the wavelength, and a value for a range is a mean over photon energy. The dip is the lowest clear local minimum from 390 to 750 nm, and its place is only rough.", "The lowest plasmon is taken as the first energy at which ε₁ rises through zero with an ε₂ under 2, or under 5 if that zero is sharp. The strongest peak of energy loss can lie far higher. Over 8 eV ε₁ often grazes zero, so the plasmon can be many eV wide, and another zero could have counted. Its energy hasn't been tested against measurement."], "values": {"unscreened_plasma_energy_of_free_electrons_eV": 3.5, "polarisation_of_plasmon_and_onset": "none, as they are those of the mean ε", "lowest_plasmon_eV": 11.72, "interband_onset_eV": null, "reflectance_percent": {"450 nm": 45, "550 nm": 63, "633 nm": 58, "650 nm": 57}, "permittivity_at_633_nm": {"ε1": 2.8, "ε2": 30}, "dip_in_reflectance": {"wavelength_nm": 420, "reflectance_percent": 36}, "interband_ε2": {"0.5 eV": 36, "0.75 eV": 22, "1 eV": 21, "1.25 eV": 19, "1.5 eV": 23, "2 eV": 30, "3 eV": 8.4, "5 eV": 7.6}, "colour_CIELAB": {"L*": 83, "a*": -8, "b*": 15, "C*": 17}, "sunlight_absorbed_by_an_opaque_piece_percent": 46, "daylight_through_a_10_nm_film_percent": 20, "width_of_hyperbolic_range_eV": 0.0, "absorption_of_a_small_sphere_in_water_um2_per_um3": {"400 to 700 nm": 19, "700 to 1350 nm": 4.8}, "mean_interband_ε2_from_800_to_2500_nm": 22}, "structure": {"cell": {"a": 5.621, "c": 27.524}, "sites": [["Ba", "3a", 0, 0, 0], ["Ba", "3a", 0, 0, 0.1251], ["Ba", "3a", 0, 0, 0.5], ["Sr", "3a", 0, 0, 0.6249], ["Pt", "3a", 0, 0, 0.3122], ["Pt", "3a", 0, 0, 0.8127], ["Pt", "9b", 0.1661, 0.8339, 0.8972], ["Pt", "9b", 0.1676, 0.8324, 0.3944]], "relaxed_in": "r²SCAN", "starting_structure": "a calculated one from the Alexandria database"}, "ground_state": {"method": "r²SCAN", "program": "dft", "energy_above_hull_meV_per_atom": 6, "magnetic_order": "none"}, "notes_on_the_results": {"notes": ["The free electrons' plasma energy is 3.50 eV (3.4 across c and 3.6 along c). The mean ε₁ first rises through zero at 0.82 eV, but with an ε₂ of 25 that is too damped to count as a plasmon. The lowest zero that is sharp, or has little loss, is the plasmon at 11.72 eV.", "Up to 8 eV, the mean ε₂ of the transitions between bands has local peaks of 29 at 2.0 eV, 11 at 3.5 eV and 6.6 at 6.6 eV. It is already over 1 at 0.3 eV, the lowest energy that is looked at, so no onset is given. A clear window, in which it stays under 1 just above the plasmon, is looked for only where the plasmon lies under 5 eV.", "Between 0.5 and 5 eV, a small sphere of it in water absorbs with its most prominent peak at 2.79 eV, where its cross-section for each volume is 35 μm² per μm³ and ε is −1.7 + 8.2i for the polarisation that absorbs most. By 5 eV that cross-section has risen further, to 59. The sphere's plasmon needs ε₁ near −3.5 and a small ε₂.", "From 0.80 eV to 0.95 eV, ε₁ is negative for one polarisation and positive for another. But to count as hyperbolic it has to be larger in size than ε₂ in both, and no such range is 0.05 eV wide. Within that stretch it comes nearest at 0.84 eV, where ε is 1.6 + 25i across c and −1.6 + 26i along c."]}, "run_times": {"this_property": ["r²SCAN single point with independent-particle optics (12 atoms, 256 k-points, 225 bands, k·p interpolation between the k-points): 3.5 min on 4 vCPUs (AMD EPYC)."]}}